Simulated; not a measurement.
{"formula": "AlVSbO6", "space_group": "P4_2nm", "property": "phonon spectrum", "method": {"name": "harmonic phonons by finite displacements in r²SCAN+U", "program": "The DFT code for the forces and phonopy 4.13 for the interpolation, with our own scripts for the force constants and sums", "known_error": "In our tests of r²SCAN on magnetic insulators, mostly with a U, the highest optical frequency at Γ, without any longitudinal shift, was typically 1% from the measured one and at worst 35% (17 crystals), and the entropy, which lacks the spins' part, up to 22% too low (4)."}, "notes": ["The force constants are from frozen waves at 6 distinct wavevectors, on a superlattice that is at least 8 Å across.", "The LO–TO splitting is from Born charges and ε∞ found by perturbation theory with PBEsol+U, on the crystal as relaxed in PBEsol+U, with a U of 2.4 eV on V, so the longitudinal modes and the highest frequency are less sure than the rest.", "On a superlattice under 10 Å across the displacements may be off by 5% or more, since it has few of the long waves on which they rest.", "The sums over the modes are given whether or not the crystal survives to each temperature, and leave out anharmonicity, thermal expansion and the spins' part.", "An instability between the calculated wavevectors could be missed, as could a weak one to a uniform strain.", "The Debye temperature is that of a Debye spectrum with the same mean frequency, and can lie far from the usual one, which rests on the sound waves.", "The dispersion's lines are in the reciprocal axes of the conventional cell, and run from Γ up to the wave that doubles the primitive cell. A point with * is interpolated, which is least sure for the lowest branches, and can make a real mode imaginary. At ζ = 0 the longitudinal modes have their shift for that direction. On a superlattice under 10 Å across, a low mode with * can be off by half or more, as one was in our test of HfVGe.", "The values leave out spin–orbit coupling.", "The remaining notes are on the crystal's structure and ground state.", "r²SCAN+U can choose the wrong magnetic order, or give one to a crystal that really has none.", "A U can give moments to a compound with one d electron that really has none, as it does the metal SrVO₃, and VO₂, whose ions really pair."], "structure": {"cell": {"a": 4.498, "c": 8.955}, "sites": [["Al", "2a", 0, 0, 0], ["V", "2a", 0, 0, 0.3317], ["Sb", "2a", 0, 0, 0.6652], ["O", "4c", 0.1896, 0.1896, 0.1627], ["O", "4c", 0.1985, 0.1985, 0.8369], ["O", "4c", 0.2003, 0.2003, 0.4958]], "relaxed_in": "r²SCAN+U (U = 1 eV on V)", "starting_structure": "a guess, made by putting other elements into another crystal's structure, and relaxing or resizing it with learned potentials"}, "values": {"has_imaginary_modes": false, "highest_frequency_cm-1": 821, "optical_frequencies_at_gamma_cm-1": [132, 132, 163, 196, 212, 212, 258, 258, 258, 279, 295, 295, 312, 330, 330, 342, 342, 361, 384, 384, 389, 403, 413, 420, 420, 421, 459, 463, 463, 479, 509, 509, 531, 531, 555, 566, 574, 574, 613, 631, 631, 651, 651, 657, 657, 681, 716, 732, 748, 779, 814], "frequencies_at_zone_boundary_cm-1": {"Z": [86, 86, 93, 93, 164, 164, 196, 196, 219, 219, 251, 251, 289, 289, 297, 297, 334, 334, 341, 341, 346, 346, 403, 403, 409, 409, 443, 443, 447, 447, 461, 461, 504, 504, 534, 534, 562, 562, 572, 572, 632, 632, 633, 633, 655, 655, 666, 666, 715, 715, 755, 755, 806, 806], "M": [109, 109, 144, 144, 159, 159, 216, 216, 230, 230, 275, 275, 313, 313, 313, 313, 324, 324, 340, 340, 350, 350, 365, 365, 408, 408, 436, 436, 451, 451, 470, 470, 487, 487, 522, 522, 530, 530, 556, 556, 571, 571, 599, 599, 629, 629, 666, 666, 746, 746, 774, 774, 795, 795], "A": [112, 112, 137, 137, 198, 198, 203, 205, 268, 268, 290, 290, 298, 299, 308, 308, 312, 312, 318, 318, 323, 328, 337, 341, 414, 414, 456, 456, 470, 474, 474, 474, 490, 496, 519, 519, 522, 530, 553, 558, 562, 562, 600, 600, 633, 633, 663, 663, 739, 745, 772, 786, 788, 797], "X": [142, 142, 170, 170, 195, 195, 216, 216, 231, 231, 256, 256, 287, 287, 299, 299, 310, 310, 353, 353, 367, 367, 372, 372, 400, 400, 428, 428, 463, 463, 469, 469, 498, 498, 531, 531, 539, 539, 561, 561, 574, 574, 622, 622, 667, 667, 685, 685, 733, 733, 758, 758, 820, 820], "R": [150, 150, 171, 171, 196, 196, 217, 217, 242, 242, 260, 260, 284, 284, 300, 300, 322, 322, 328, 328, 350, 350, 374, 374, 391, 391, 427, 427, 464, 464, 479, 479, 501, 501, 529, 529, 539, 539, 567, 567, 573, 573, 627, 627, 670, 670, 676, 676, 718, 718, 787, 787, 804, 804]}, "dispersion_cm-1": {"(ζ, 0, 0)": {"ζ = 0": [0, 0, 0, 132, 134, 163, 196, 212, 213, 258, 258, 279, 280, 295, 312, 323, 330, 342, 342, 361, 364, 384, 389, 403, 405, 413, 420, 421, 450, 459, 463, 479, 494, 509, 509, 531, 555, 558, 566, 574, 582, 613, 631, 631, 651, 651, 657, 681, 716, 732, 748, 779, 803, 814], "ζ = 1/4*": [88, 112, 136, 145, 156, 174, 196, 219, 219, 246, 260, 271, 281, 297, 299, 314, 326, 329, 338, 349, 377, 385, 385, 389, 397, 405, 415, 435, 451, 457, 471, 479, 487, 511, 516, 531, 546, 548, 561, 570, 573, 594, 620, 630, 649, 657, 686, 694, 719, 731, 745, 774, 812, 818], "ζ = 1/2": [142, 142, 170, 170, 195, 195, 216, 216, 231, 231, 256, 256, 287, 287, 299, 299, 310, 310, 353, 353, 367, 367, 372, 372, 400, 400, 428, 428, 463, 463, 469, 469, 498, 498, 531, 531, 539, 539, 561, 561, 574, 574, 622, 622, 667, 667, 685, 685, 733, 733, 758, 758, 820, 820]}, "(ζ, ζ, 0)": {"ζ = 0": [0, 0, 0, 132, 134, 163, 196, 212, 213, 258, 258, 279, 280, 295, 312, 323, 330, 342, 342, 361, 364, 384, 389, 403, 405, 413, 420, 421, 450, 459, 463, 479, 494, 509, 509, 531, 555, 558, 566, 574, 582, 613, 631, 631, 651, 651, 657, 681, 716, 732, 748, 779, 803, 814], "ζ = 1/4*": [91, 115, 137, 162, 172, 197, 215, 218, 227, 241, 247, 272, 274, 294, 307, 316, 328, 329, 332, 344, 357, 360, 385, 394, 399, 410, 423, 429, 454, 456, 469, 477, 486, 511, 520, 527, 529, 546, 553, 561, 589, 600, 601, 629, 634, 660, 661, 685, 722, 744, 751, 779, 809, 818], "ζ = 1/2": [109, 109, 144, 144, 159, 159, 216, 216, 230, 230, 275, 275, 313, 313, 313, 313, 324, 324, 340, 340, 350, 350, 365, 365, 408, 408, 436, 436, 451, 451, 470, 470, 487, 487, 522, 522, 530, 530, 556, 556, 571, 571, 599, 599, 629, 629, 666, 666, 746, 746, 774, 774, 795, 795]}, "(0, 0, ζ)": {"ζ = 0": [0, 0, 0, 132, 132, 163, 196, 212, 212, 258, 258, 258, 279, 295, 295, 312, 330, 330, 342, 342, 362, 384, 384, 389, 403, 413, 420, 420, 451, 459, 463, 463, 509, 509, 531, 531, 555, 566, 574, 574, 613, 631, 631, 651, 651, 657, 657, 681, 716, 725, 732, 750, 792, 814], "ζ = 1/4*": [47, 47, 86, 120, 120, 172, 202, 215, 215, 229, 255, 255, 287, 292, 292, 309, 331, 331, 339, 342, 342, 379, 391, 391, 414, 417, 417, 431, 454, 456, 462, 462, 506, 506, 533, 533, 557, 565, 573, 573, 620, 632, 632, 644, 655, 656, 656, 678, 708, 724, 748, 751, 797, 812], "ζ = 1/2": [86, 86, 93, 93, 164, 164, 196, 196, 219, 219, 251, 251, 289, 289, 297, 297, 334, 334, 341, 341, 346, 346, 403, 403, 409, 409, 443, 443, 447, 447, 461, 461, 504, 504, 534, 534, 562, 562, 572, 572, 632, 632, 633, 633, 655, 655, 666, 666, 715, 715, 755, 755, 806, 806]}}, "density_of_states": {"bin_width_cm-1": 50, "percent_of_modes": [0, 1, 5, 6, 7, 8, 12, 8, 6, 9, 9, 8, 5, 6, 4, 4, 3]}, "mean_frequency_cm-1": 440, "mean_frequency_by_element_cm-1": {"Al": 397, "V": 327, "Sb": 240, "O": 499}, "debye_temperature_of_the_mean_frequency_K": 844, "widest_gap_cm-1": 0, "zero_point_energy_meV_per_atom": 81.8, "vibrational_free_energy_meV_per_atom": {"50 K": 82, "100 K": 81, "200 K": 76, "298 K": 65, "600 K": -1, "1000 K": -142}, "vibrational_entropy_J_per_K_mol_atoms": {"50 K": 0.3, "100 K": 2.0, "200 K": 7.7, "298 K": 13.6, "600 K": 27.7, "1000 K": 39.6}, "isochoric_heat_capacity_J_per_K_mol_atoms": {"50 K": 1.0, "100 K": 4.6, "200 K": 12.3, "298 K": 17.2, "600 K": 22.5, "1000 K": 24.0}, "isochoric_specific_heat_at_298_K_J_per_g_K": 0.522, "mean_on_site_force_constant_N_per_m": {"Al": 278, "V": 386, "Sb": 573, "O": 265}, "rms_displacement_along_one_axis_at_298_K_Å": {"Al": 0.057, "V": 0.053, "Sb": 0.048, "O": 0.064}, "rms_displacement_along_one_axis_at_0_K_Å": {"Al": 0.043, "V": 0.035, "Sb": 0.028, "O": 0.05}, "rms_displacement_by_axis_at_298_K_Å": {"Al": {"c": 0.053, "perpendicular to c": 0.059}, "V": {"c": 0.049, "perpendicular to c": 0.056}, "Sb": {"c": 0.045, "perpendicular to c": 0.049}, "O": {"c": 0.058, "perpendicular to c": 0.067}}}, "ground_state": {"method": "r²SCAN+U", "program": "dft", "energy_above_hull_meV_per_atom": 0, "magnetic_order": "antiferromagnetic"}, "notes_on_the_results": {"notes": ["The optical frequencies at Γ are without the shift of the longitudinal modes, which takes none above the highest.", "The zone's boundary is listed only where a wave doubles the cell. The softest mode there has 52% of its kinetic energy on Sb, 22% on O and 19% on V, and moves the atoms mostly perpendicular to c.", "The spectrum has no gap wider than 6 cm⁻¹.", "The forces are those of its calculated antiferromagnetic order at 0 K."]}, "run_times": {"this_property": ["r²SCAN+U single point (18 atoms, 128 k-points, spin-polarised): 51 s on 4 vCPUs (AMD EPYC).", "r²SCAN+U single point, 73 runs (spin-polarised): from 16 s (18 atoms, 128 k-points) to 62 s (36 atoms, 64 k-points) on 16 vCPUs (AMD EPYC), summing to 51 min.", "PBEsol+U single point, 5 runs (18 atoms, spin-polarised): from 10 s (36 k-points, light settings) to 28 s (192 k-points) on 4 vCPUs (AMD EPYC), summing to 83 s.", "PBEsol+U search for the lowest filling of the orbitals, 2 runs (18 atoms, 18 k-points, spin-polarised, light settings): 9 to 29 s each on 4 vCPUs (AMD EPYC).", "PBEsol+U relaxation (18 atoms, 75 k-points, spin-polarised, 5 steps): 12 s on 16 vCPUs (AMD EPYC).", "PBEsol+U single point with band energies, 3 runs (18 atoms, 192 k-points, spin-polarised): from 14 s (bands at 34 k-points) to 23 s (bands at 88 k-points) on 16 vCPUs (AMD EPYC), summing to 54 s.", "PBEsol+U DFPT permittivity and Born charges with their ground state (18 atoms, 72 k-points, further k-points of its own for the field's response, spin-polarised): 34 s on 16 vCPUs (AMD EPYC).", "phonopy, phonon spectrum and thermal properties from given force constants (18 atoms): 3 s on 4 vCPUs (AMD EPYC).", "phonopy, phonon density of states from given force constants (18 atoms): 2 s on 4 vCPUs (AMD EPYC).", "phonopy, phonon dispersion from given force constants (18 atoms): 2 s on 4 vCPUs (AMD EPYC).", "Together these used 14 vCPU-hours."]}}